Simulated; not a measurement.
{"formula": "HgCd2S3", "space_group": "Cc", "property": "point defect", "of": {"defect": "S vacancy", "site": ["S", "4a", 0.3729, 0.4159, 0.123]}, "method": {"name": "HSE06 supercell at one k-point, with the atoms held where r²SCAN+rVV10 left them after a search in PBEsol, and corrected for its size", "program": "VASP 6.6.1, with our DFT code for the band gap and the permittivities, and pydefect 0.10.1 for the correction", "known_error": "Seven anion vacancies' levels were 0.5 eV from measured ones on average."}, "notes": ["Only the nearest neighbours are listed, so longer bonds may be left out.", "The remaining notes are on the crystal's structure and ground state.", "Without spin–orbit coupling, a narrow gap in r²SCAN+rVV10 of a compound of Sb, Te, Hg or Tl can be too wide as well as too narrow."], "caution": "Some of these results are doubtful; see the notes after them.", "values": {"host_band_gap_eV": 1.52, "stable_charges": [2, 0], "further_charges_may_be_stable": true, "transition_levels": [{"charges": "+2/0", "above_valence_band_eV": 1.11, "below_conduction_band_eV": 0.41}]}, "structure": {"cell": {"a": 7.182, "b": 12.436, "c": 7.188, "beta": 109.53}, "sites": [["Hg", "4a", 0, 0.0841, 0], ["Cd", "4a", 0.0001, 0.25, 0.5002], ["Cd", "4a", 0.4985, 0.0829, 0.5002], ["S", "4a", 0.3729, 0.4159, 0.123], ["S", "4a", 0.3739, 0.2483, 0.6266], ["S", "4a", 0.3774, 0.0837, 0.1266]], "relaxed_in": "r²SCAN+rVV10", "starting_structure": "a calculated one from the Alexandria database"}, "ground_state": {"method": "r²SCAN+rVV10", "program": "our DFT code", "energy_above_hull_meV_per_atom": 18, "magnetic_order": "none"}, "notes_on_the_results": {"notes": ["Charges from +2 to 0 were calculated, in a supercell of 48 atoms whose images lie 11.0 Å apart. There, at one mean-value k-point, away from Γ, VASP relaxed ten defect structures with PBEsol, and then, with r²SCAN+rVV10, the best at each charge that the defect held. A relaxation stops, often at its first step in the second functional, once it is predicted to gain under 4 meV more in the first or 8 meV in the second, and that gain is counted. One that runs out of steps may have up to 50 meV left. The size correction (after Kumagai and Oba) uses a static permittivity of 11.8 to 12.6 by axis. Of three sites it is on the one that is lowest at a charge of +2, by 0.24 and 0.25 eV in PBEsol. Its other charges were started only there, and on another site its levels may differ.", "VASP then ran HSE06 on two of the defect's structures and on the perfect cell, with the atoms held. Those are the states that were stable in r²SCAN or might become so, and the hybrid hasn't tested any other charge. The valence-band top is the perfect cell's highest level, moved by r²SCAN's step from its k-point to the true top, and the gap of 1.5 eV is HSE06's by our DFT code. These values leave out spin–orbit coupling, which hardly changes the ground state's gap.", "As the Fermi level rises through the gap, the defect's charge goes from +2 to 0. (+2/0) lies 1.11 eV above the valence-band top and 0.41 eV below the conduction-band bottom. It takes more than one electron at once (negative U), and there the charge +1 lies 0.36 eV higher by a hydrogen-like estimate. No negative state was found to be stable in the gap.", "Counting from the valence-band top, the study from r²SCAN+rVV10's energies, in the same gap, has (+2/0) at 0.83 eV.", "At a charge of +2, its 2 nearest Cd (at first 2.53 Å away) move about 0.6 Å outwards, and its 2 nearest Hg (at first 2.55 Å away) move about 0.6 Å outwards. At a charge of 0, one Hg atom nearby moves 1.2 Å towards the site, and then has 3 S at 2.86 Å and 2 Cd at 2.92 Å.", "No run was made at a negative charge, since the search stops where PBEsol shows no level of the defect's own for more electrons, so such a state isn't ruled out."]}, "run_times": {"this_property": ["Our DFT code, r²SCAN single point, 2 runs (12 atoms): 10 s (32 k-points) and 32 s (135 k-points) on 4 vCPUs (AMD EPYC).", "Our DFT code, r²SCAN single point with band energies (12 atoms, 84 k-points, bands at 150 k-points): 22 s on 16 vCPUs (AMD EPYC).", "Our DFT code, r²SCAN single point with band energies, 2 runs (12 atoms): 18 s (4×4×4 k-mesh, bands at 4 k-points) and 33 s (84 k-points, bands at 5 k-points) on 4 vCPUs (AMD EPYC).", "Our DFT code, HSE06 single point (12 atoms, 63 k-points): 2.4 min on 16 vCPUs (AMD EPYC).", "Our DFT code, r²SCAN DFPT Γ-point phonons, permittivity and Born charges with their ground state (12 atoms, 84 k-points, 288-point k-mesh for the density and further k-points of its own for the field's response): 5.0 min on 16 vCPUs (AMD EPYC).", "pydefect, finite-size charge corrections, 9 runs: 2 to 3 s each on 4 vCPUs (AMD EPYC), summing to 19 s.", "Its runs, timed or not, include those on the perfect crystal, and the semilocal search for the defect's structures."]}}